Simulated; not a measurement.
{"what": "The least recoil energy that knocks Cl off a surface, as in sputtering and in the ion step of plasma atomic layer etching", "surface": "bare Mo(100), then modified (added Cl: 4 in the cell, or 5.1 per nm²)", "kick": "It's given to the Cl atom, along the outward normal.", "series": "Other records change the material, its ending, the modifier, its coverage, the kicked atoms or the angle.", "method": "Born–Oppenheimer molecular dynamics in plane-wave PAW DFT, with r²SCAN in VASP, a cutoff of 400 eV and no dipole correction. It has a shifted 2×2 mesh, Gaussian smearing of 0.2 eV, whose free energy it follows, and the PAW files Cl and Mo.", "search": "The kicked atoms are given one common velocity, and the rest start still, at 0 K. Velocity Verlet moves them on VASP's forces, with no thermostat and a time step that keeps each move under about 0.1 Å. As bonds stretch, the electrons are solved again from spin-polarised starts, and a lower state is taken. A trial near the threshold then goes back to about where that state became the lower. The energy that it still gains is added to the outward motion of the kicked atoms and their ligands. A trial ends once the leading atom has turned back, or has come clear, with whatever it carries, by 2.5 Å more than the covalent radii's sum and at least 4 Å, or by 0.8 Å less once it's over the whole slab and pulled by under 0.2 eV/Å. One that does neither in 1.6 ps or 700 steps, or that nears the slab's next image, counts as not leaving. One that is clear counts as leaving if it has energy to spare. That is its kinetic energy along the normal, less the binding that remains and the numerical drift of the total energy, of which a hot molecule, or one with atoms that weren't kicked, is charged only its rise's share. The binding comes from the slab and the fragment calculated apart, each neutral and as it stands. Kicks are tried until one that takes it off and one that doesn't lie within 6%. That assumes that a stronger kick never does less, which can fail where the atom runs into others or can take them with it. Where that seemed likely, a weaker kick was tried too.", "limits": "This is one site and one direction, and counts only the first flight. What leaves is taken to be neutral, and the electrons stay in their lowest state that was found. Their total spin is free to change, which a real flight may be too quick for, and would then cost more. There are no vibrations, which would spread the threshold, and no spin–orbit coupling, which would lower it for a heavy open-shell atom. It isn't the ion energy at which sputtering begins, since an ion passes on only part of its energy, and that has to be turned outwards.", "check_against_measurements": "Three thresholds in r²SCAN were checked against electron-beam damage. A threshold's largest part is the energy to free an atom, which was checked by 24 elements' cohesive energies, without zero-point or spin–orbit terms. In r²SCAN those are a mean of 0.36 eV (6%) off, and the differences between elements 0.51 eV (25%), of which 94% have the right sign. The three thresholds meet the marks that were set beforehand, but those differences miss theirs, of 20%, so a comparison between elemental solids is rough. Its bonds to other elements weren't checked.", "slab": "Mo₅₆Cl₄, over 79 Å². The slab was cut from the bulk crystal, with 7 atomic layers. The lowest 2 are held at the bulk's places. The modified layer is the lowest, in r²SCAN+rVV10 in our DFT code, of those that learned potentials proposed after 8,140 trial structures. A plasma leaves a layer that is less ordered, and often thicker. Its lattice is r²SCAN+rVV10's, from our DFT code. Its free atoms were relaxed in r²SCAN in VASP, to a largest force of 0.04 eV/Å.", "threshold_in_r²SCAN": {"eV": 4.76, "between_eV": [4.703, 4.962], "found": "where the spare energy vanishes, by interpolation", "the_Cl_leaves_just_above_it_as": "Cl", "ratio_to_the_frozen_removal_energy": 1.03}, "doubts": ["Some of these results are doubtful; see the notes after them."], "the_kicked_atoms": {"about": "In r²SCAN, before the kick. Bonds are judged by distance, up to 1.25 times the covalent radii's sum, but none is counted between a compound's cations, and only one for an H on a non-metal. Bader's charges scatter by about 0.1 e between like atoms.", "kicked_mass_Da": 35.5, "depth_of_the_Cl_under_the_highest_atom_Å": 0.0, "bonds_to_the_rest_Å": {"Cl–Mo": [2.49, 2.49]}, "Bader_charges_e": {"the_kicked_Cl": -0.59, "mean_of_the_atoms_that_hold_it": {"Mo": 0.24}}}, "frozen_removal_energy": {"about": "The energy to take the kicked atoms far away with every atom frozen, theirs and the slab's, as single points on the r²SCAN structure. The slab and the free atoms are each neutral, and each the lowest that a few starting spins led to. The other methods start from r²SCAN's electronic states, and only rVV10 has long-range dispersion. Nothing relaxes, so it's more than a desorption energy.", "eV": {"r²SCAN": 4.64, "r²SCAN+rVV10": 4.8, "PBEsol": 4.83, "RPBE": 4.17}, "the_methods": "agree that it costs energy", "spread_eV": 0.66, "spread_%_of_r²SCAN's": 14.2, "moments_in_r²SCAN_μB": {"free Cl": 1, "the slab that is left": 0.0}}, "trials_in_r²SCAN": [{"kick_eV": 4.703, "outcome": "Cl comes clear, but would fall back", "after_fs": 95, "steps_calculated": 33, "highest_rise_Å": 2.89, "kinetic_energy_along_the_normal_eV": 0.64, "binding_that_remains_eV": 0.74, "spare_eV": -0.06, "gained_by_changes_of_spin_state_eV": 0.02, "drift_of_the_total_energy_%_of_the_kick": -0.7}, {"kick_eV": 4.962, "outcome": "Cl leaves", "after_fs": 88, "steps_calculated": 33, "highest_rise_Å": 2.91, "kinetic_energy_along_the_normal_eV": 0.88, "binding_that_remains_eV": 0.71, "spare_eV": 0.2, "drift_of_the_total_energy_%_of_the_kick": -0.5}, {"kick_eV": 6.799, "outcome": "Cl leaves", "after_fs": 60, "steps_calculated": 32, "highest_rise_Å": 2.85, "kinetic_energy_along_the_normal_eV": 2.77, "binding_that_remains_eV": 0.74, "spare_eV": 2.05, "drift_of_the_total_energy_%_of_the_kick": -0.3}], "the_slowest_flight_that_left": {"about": "In r²SCAN, after the kick of 4.962 eV. The rise, the kinetic energy and the pull are along the normal, for the centre of mass of the kicked atoms with any ligands that hung on them, less any that have broken away. Their moment is that within the PAW spheres, which hold only part of it.", "columns": ["fs", "rise_Å", "kinetic_energy_eV", "the_cell's_potential_energy_eV", "pull_back_eV_per_Å", "moment_μB"], "rows": [[10.16, 0.51, 4.2, 0.76, 2.27, 0.0], [22.25, 1.04, 3.0, 1.93, 2.12, 0.0], [36.76, 1.58, 2.03, 2.88, 1.54, 0.0], [51.25, 2.02, 1.46, 3.45, 1.04, 0.0], [71.91, 2.55, 1.04, 3.86, 0.55, 0.0]], "hardest_pull_eV_per_Å": 2.37, "at_a_rise_of_Å": 0.69, "as_Cl_comes_clear": {"angle_from_the_normal_deg": 0, "kinetic_energy_of_its_sideways_motion_eV": 0.0, "kinetic_energy_of_the_slab_eV": 0.07, "largest_move_of_an_atom_of_the_slab_Å": 0.07}}, "least_energy_of_a_particle_that_could_give_the_kick": {"about": "By the kinematics of one elastic head-on collision, from the r²SCAN threshold. They hold only for one direct hit from behind the atom, as by an electron that has crossed a thin foil, and aren't thresholds for a plasma's ions.", "an_ion_eV": {"He": 13.1, "Ne": 5.15, "Ar": 4.78, "Kr": 5.7, "Xe": 7.12}, "an_electron_keV": 71.9}, "tests_of_the_method": {"The frozen removal energy in r²SCAN on a shifted 4×4 mesh": {"eV": 4.64, "difference_eV": 0.0, "difference_%": 0.0}}, "structure": {"about": "In Å, with atoms counted from 0.", "cell": [[8.893, 0.0, 0.0], [0.0, 8.893, 0.0], [0.0, 0.0, 25.5]], "symbols": ["Mo", "Mo", "Mo", "Mo", "Mo", "Mo", "Mo", "Mo", "Mo", "Mo", "Mo", "Mo", "Mo", "Mo", "Mo", "Mo", "Mo", "Mo", "Mo", "Mo", "Mo", "Mo", "Mo", "Mo", "Mo", "Mo", "Mo", "Mo", "Mo", "Mo", "Mo", "Mo", "Mo", "Mo", "Mo", "Mo", "Mo", "Mo", "Mo", "Mo", "Mo", "Mo", "Mo", "Mo", "Mo", "Mo", "Mo", "Mo", "Mo", "Mo", "Mo", "Mo", "Mo", "Mo", "Mo", "Mo", "Cl", "Cl", "Cl", "Cl"], "positions": [[0.0, 2.223, 2.0], [2.223, 4.446, 2.0], [0.0, 6.67, 2.0], [2.223, 0.0, 2.0], [4.446, 2.223, 2.0], [6.67, 4.446, 2.0], [4.446, 6.67, 2.0], [6.67, 0.0, 2.0], [0.0, 0.0, 3.572], [2.223, 2.223, 3.572], [0.0, 4.446, 3.572], [2.223, 6.67, 3.572], [4.446, 0.0, 3.572], [6.67, 2.223, 3.572], [4.446, 4.446, 3.572], [6.67, 6.67, 3.572], [-0.006, 6.67, 5.114], [2.229, 0.0, 5.114], [-0.006, 2.224, 5.114], [2.229, 4.446, 5.114], [4.44, 6.67, 5.114], [6.675, -0.001, 5.114], [4.44, 2.224, 5.114], [6.675, 4.446, 5.114], [-0.006, 4.448, 6.699], [2.227, 6.669, 6.7], [-0.006, 0.001, 6.699], [2.227, 2.222, 6.699], [4.441, 4.448, 6.7], [6.674, 6.669, 6.7], [4.441, 0.001, 6.699], [6.674, 2.222, 6.7], [0.003, 2.224, 8.247], [2.218, 4.447, 8.247], [0.003, 6.67, 8.248], [2.218, 0.0, 8.247], [4.45, 2.224, 8.247], [6.664, 4.446, 8.247], [4.45, 6.67, 8.247], [6.665, 0.0, 8.247], [0.012, -0.003, 9.841], [2.211, 2.227, 9.841], [0.011, 4.443, 9.841], [2.21, 6.674, 9.841], [4.458, -0.003, 9.841], [6.657, 2.227, 9.842], [4.458, 4.443, 9.841], [6.657, 6.673, 9.841], [-0.318, 6.61, 11.352], [2.542, 0.059, 11.351], [-0.318, 2.164, 11.352], [2.54, 4.505, 11.351], [4.129, 6.609, 11.352], [6.988, 0.058, 11.352], [4.129, 2.163, 11.352], [6.986, 4.506, 11.351], [-1.107, 5.554, 13.467], [3.339, 5.553, 13.468], [3.342, 1.106, 13.468], [7.786, 1.109, 13.468]], "held_atoms": [0, 1, 2, 3, 4, 5, 6, 7, 8, 9, 10, 11, 12, 13, 14, 15], "kicked_atoms": [56], "direction_of_the_kick": [0, 0, 1], "moves_of_over_0.2_Å_by_the_end_of_the_trial_at_4.962_eV": {"Cl 56": [0.0, 0.0, 2.91]}}, "notes_on_the_results": {"doubts": ["At 4.703 eV much binding remained where the trajectory stopped, 0.74 eV (16% of the kick). That usually means that the fragment still shares charge with the slab, which r²SCAN exaggerates. Any further loss to the slab is neglected."]}, "run_times": ["r²SCAN relaxation in VASP (60 atoms): 2,229 s on 32 vCPUs (AMD EPYC).", "single point in VASP (r²SCAN), 7 runs (59 to 60 atoms): 322 to 1,030 s each on 32 vCPUs (AMD EPYC, Intel Xeon).", "single points of a free atom or molecule in VASP, in several spin states (r²SCAN) (1 atoms): 31 s on 16 vCPUs (AMD EPYC).", "a leg of a r²SCAN trajectory in VASP, 4 runs (60 atoms): 1,137 to 4,565 s each on 32 vCPUs (AMD EPYC, Intel Xeon).", "single points in VASP (r²SCAN, r²SCAN+rVV10, PBEsol, RPBE), 2 runs (59 to 60 atoms): 280 to 455 s each on 32 vCPUs (AMD EPYC).", "single points of a free atom or molecule in VASP, in several spin states (r²SCAN, r²SCAN+rVV10, PBEsol, RPBE) (1 atoms): 41 s on 16 vCPUs (AMD EPYC).", "r²SCAN single point in VASP, with Bader's charges by critic2 (60 atoms): 383 s on 32 vCPUs (Intel Xeon)."]}